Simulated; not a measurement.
{"material": "amorphous SiO₂/largely crystalline HfO₂ with an oxide layer of 75% W and 25% Ce", "family": "dipole layers between amorphous silica and largely crystalline hafnia", "design": {"dopant": "W", "codopant": "Ce", "share": 25}, "added_cations_1e14_per_cm2": {"Ce": 1.81, "W": 5.44}, "method": "Learned potentials made this structure. NEP89 quenched the two films, and PET-MAD relaxed them, and then, with every mass set to 25 u, melted the middle of the stack at 5000 K, held it at 3200 K for 4.5 ps, cooled it to 1400 K in 9 ps and then to 100 K, and relaxed it. r²SCAN at 500 eV (PAW, Γ point, dipole correction) then relaxed it for up to 12 steps, towards 0.12 eV/Å. Atoms tagged 0 stayed where the potentials put them, and those tagged 2 moved as one body. The undoped stacks' and crystalline oxides' values were calculated beforehand in the DFT code, with the same PAW files. A threshold shift is the vacuum step of a blank, which is the same stack with a layer of HfO₂, less this stack's.", "check_against_measurements": "This method missed its check: for six elements, differences between mean shifts were 0.32 V off, where 0.25 was allowed and predicting no change gives 0.44. That supports a large change's direction, and not its size. The other quantities are unchecked. No measured shift was compared for Ce. No measured shift was compared for W.", "limits": "There is no silicon channel, gate metal or fixed charge, and the layer was put at the interface by hand. The potentials have no explicit long-range electrostatics. PET-MAD's energies favour large dipoles more than r²SCAN's do, so it probably exaggerates differences between layers. The slab's free faces can set its gap. The melt's height is fixed by an assumed volume for each oxide, which the added thickness mostly repeats.", "note": "This is one small glass. Its step scatters from glass to glass by 0.6 to 1.2 V, depending on the layer, so only the mean of many is a prediction. A state's shares are as the DFT code divides it among the atoms, and another division would give other shares.", "zero_of_the_shifts": "The blank only adds HfO₂ to HfO₂, which should shift nothing, yet its vacuum step lies 0.26 ± 0.05 V from that of the stack with no layer, for an unknown cause. So the zero of these shifts is unsure by about that much, and those from the blank were mostly more negative than the measured ones.", "threshold_shift_of_all_cells_V": {"mean": -0.38, "standard_error": 0.066, "cells": 123, "mean_from_the_stack_with_no_layer": -0.108}, "r2SCAN": {"vacuum_step_hafnia_less_silica_eV": 1.099, "slab_gap_eV": 1.016, "highest_filled_state_shares": {"Si": 0.0, "O": 0.96, "Hf": 0.04, "W": 0.0, "Ce": 0.0}, "lowest_empty_state_shares": {"Si": 0.0, "O": 0.04, "Hf": 0.0, "W": 0.0, "Ce": 0.95}, "threshold_shift_V": -2.061, "largest_force_left_eV_per_angstrom": 0.512, "dopants": {"Ce": {"effective_coordination_number": 5.13, "oxygen_bond_angstrom": 2.231, "share_of_its_oxygens_on_Si": 0.18, "share_of_its_oxygens_on_Hf": 0.64}, "W": {"effective_coordination_number": 4.46, "oxygen_bond_angstrom": 1.831, "share_of_its_oxygens_on_Si": 0.23, "share_of_its_oxygens_on_Hf": 0.42}}, "Si_O_Si_bridges": 42, "oxygens_on_one_Si": 11, "O_O_bonds": 0}, "structure_from_the_learned_potentials": {"cell_angstrom": [10.5, 10.5, 30.0], "elements": "Si O Si O O Si Si O Si O O O O Si O Si O O O O Si O Si O O Si Si Si O O O O Si O O Si O O O Si O O O Si O Si O O O O O O O Si Si O O O O O O O Si Si Si O Si O O Si O O Hf Hf Hf Hf Hf O O O Hf Hf O Hf Hf O O O O O O Hf O O O O O O Hf Hf O Hf O O O O O O Hf O O O Hf O Hf O Hf Hf O O O O O Hf O Hf O O O O O Hf Hf O Hf Hf O O O O O O O O W W O O O Ce O O Ce O O O W O O O O O O O W W O O O W O O O O", "tags": "111100101001000000000101111000010101001010100010101100110001111111110011222122222111221121121212111112121112121222121121221212121221122121112122111111111111111111111111111111", "positions_angstrom": [[6.883, 4.751, 8.793], [3.016, 1.412, 11.974], [6.42, 1.898, 17.88], [7.665, 1.8, 16.889], [0.617, 8.298, 5.516], [5.634, 7.336, 8.196], [6.617, 2.682, 13.148], [6.863, 6.361, 8.646], [9.086, 9.802, 10.852], [8.092, 10.269, 7.592], [0.619, 5.64, 5.652], [4.712, 7.424, 9.611], [3.835, 1.949, 5.026], [0.667, 4.243, 6.482], [4.625, 6.351, 7.37], [8.202, 0.136, 5.998], [4.425, 3.103, 7.267], [7.179, 9.641, 5.186], [0.771, 4.534, 8.08], [8.822, 2.155, 8.226], [4.677, 1.736, 8.105], [5.31, 4.56, 9.262], [8.435, 2.931, 6.859], [2.317, 8.606, 9.429], [7.135, 4.086, 12.532], [4.221, 5.522, 9.944], [3.294, 0.887, 10.481], [1.352, 7.004, 6.112], [7.817, 1.752, 5.875], [5.42, 7.312, 5.024], [9.778, 3.491, 6.159], [10.4, 9.555, 9.973], [3.579, 0.453, 5.668], [9.306, 2.918, 11.651], [2.006, 3.444, 6.049], [3.593, 8.499, 10.404], [9.753, 10.49, 5.517], [1.272, 7.04, 7.745], [3.307, 7.774, 11.773], [5.799, 8.831, 5.59], [4.186, 9.992, 10.528], [2.869, 7.014, 5.563], [5.553, 1.931, 12.169], [7.788, 0.97, 8.64], [6.238, 1.427, 8.429], [0.658, 9.84, 6.014], [7.858, 4.299, 9.972], [2.009, 0.063, 5.459], [0.23, 6.473, 10.067], [0.725, 9.852, 7.622], [7.997, 0.244, 10.073], [7.892, 9.156, 19.669], [3.978, 0.544, 7.246], [3.627, 3.347, 5.871], [9.841, 7.012, 11.369], [1.901, 0.627, 9.703], [5.976, 8.555, 7.183], [4.214, 4.76, 5.272], [7.401, 4.099, 7.382], [3.219, 4.803, 17.103], [0.275, 7.657, 12.534], [4.033, 1.967, 9.561], [8.392, 4.256, 11.51], [1.196, 5.902, 8.896], [9.337, 1.699, 12.771], [5.544, 2.822, 14.392], [1.218, 9.783, 9.139], [8.713, 8.215, 11.111], [4.566, 9.791, 5.108], [4.319, 6.324, 5.768], [9.454, 0.192, 12.145], [2.711, 5.556, 9.44], [6.936, 4.33, 23.444], [9.523, 2.576, 24.543], [4.273, 9.579, 24.535], [7.489, 4.999, 18.947], [9.526, 9.576, 24.54], [8.376, 0.83, 24.968], [5.527, 6.077, 22.96], [2.805, 6.078, 23.155], [1.689, 4.329, 23.447], [4.994, 6.502, 20.945], [9.273, 4.337, 18.224], [1.155, 2.472, 20.404], [9.522, 6.075, 24.542], [5.567, 4.332, 24.919], [5.524, 8.317, 18.85], [6.586, 7.721, 21.31], [0.317, 7.831, 24.909], [4.168, 0.195, 20.256], [1.695, 0.772, 21.298], [1.69, 7.83, 23.439], [7.108, 8.794, 16.319], [8.375, 4.329, 24.971], [4.94, 2.488, 17.43], [0.316, 4.325, 24.916], [4.126, 5.329, 14.082], [1.384, 4.401, 19.071], [0.858, 9.685, 17.501], [3.763, 0.731, 18.243], [7.23, 6.42, 15.197], [6.938, 7.824, 23.44], [4.385, 0.07, 14.047], [2.802, 2.581, 23.159], [1.558, 7.809, 21.321], [5.934, 0.509, 18.57], [0.083, 9.338, 19.477], [0.278, 2.571, 22.96], [6.075, 2.659, 20.931], [8.057, 6.075, 23.149], [3.101, 5.892, 20.244], [5.524, 2.587, 22.959], [6.94, 0.829, 23.441], [2.802, 9.58, 23.147], [1.134, 1.624, 15.391], [5.566, 0.831, 24.908], [9.435, 2.388, 17.626], [2.512, 9.499, 20.716], [8.376, 7.822, 24.968], [1.203, 8.284, 16.061], [8.052, 2.581, 23.154], [3.126, 7.833, 24.966], [6.79, 4.583, 17.117], [4.273, 2.581, 24.545], [9.335, 6.722, 20.331], [1.687, 0.829, 23.441], [5.432, 5.453, 19.225], [3.126, 0.828, 24.966], [8.062, 6.818, 17.953], [0.275, 9.58, 22.955], [5.567, 7.83, 24.912], [5.898, 9.57, 20.604], [3.502, 4.288, 19.073], [3.126, 4.332, 24.976], [4.275, 6.08, 24.545], [0.97, 6.062, 20.567], [5.525, 9.575, 22.952], [4.314, 3.253, 20.552], [4.837, 7.042, 16.409], [1.301, 4.238, 21.412], [0.282, 6.074, 22.962], [9.509, 8.609, 17.331], [0.316, 0.824, 24.914], [8.049, 9.576, 23.158], [8.474, 7.287, 16.031], [5.502, 8.521, 17.083], [4.392, 5.488, 11.501], [2.596, 2.233, 18.985], [4.445, 9.863, 16.686], [5.12, 4.696, 16.038], [0.451, 3.182, 16.436], [1.188, 10.052, 14.053], [0.869, 5.304, 17.21], [9.818, 6.095, 15.844], [2.888, 2.398, 14.569], [6.755, 0.791, 21.324], [0.731, 8.4, 14.28], [2.25, 0.592, 16.741], [9.08, 5.671, 11.864], [4.149, 8.299, 21.027], [2.507, 9.579, 18.719], [10.104, 1.893, 19.395], [7.033, 2.87, 19.095], [2.26, 7.293, 14.066], [3.12, 6.132, 12.877], [4.129, 1.64, 13.488], [7.885, 1.771, 13.516], [0.006, 1.952, 13.798], [9.4, 8.376, 14.712], [9.232, 8.148, 19.175], [10.255, 0.69, 16.665], [1.84, 5.095, 12.452], [0.67, 6.853, 18.623], [6.955, 4.43, 21.198]]}, "structure_after_r2SCAN": {"cell_angstrom": [10.5, 10.5, 30.0], "elements": "Si O Si O O Si Si O Si O O O O Si O Si O O O O Si O Si O O Si Si Si O O O O Si O O Si O O O Si O O O Si O Si O O O O O O O Si Si O O O O O O O Si Si Si O Si O O Si O O Hf Hf Hf Hf Hf O O O Hf Hf O Hf Hf O O O O O O Hf O O O O O O Hf Hf O Hf O O O O O O Hf O O O Hf O Hf O Hf Hf O O O O O Hf O Hf O O O O O Hf Hf O Hf Hf O O O O O O O O W W O O O Ce O O Ce O O O W O O O O O O O W W O O O W O O O O", "tags": "111100101001000000000101111000010101001010100010101100110001111111110011222122222111221121121212111112121112121222121121221212121221122121112122111111111111111111111111111111", "positions_angstrom": [[6.849, 4.744, 8.797], [2.992, 1.394, 11.972], [6.21, 1.81, 17.807], [7.338, 1.297, 16.796], [0.617, 8.298, 5.516], [5.634, 7.336, 8.196], [6.552, 2.629, 13.203], [6.863, 6.361, 8.646], [9.033, 9.765, 10.854], [8.092, 10.269, 7.592], [0.619, 5.64, 5.652], [4.687, 7.414, 9.605], [3.835, 1.949, 5.026], [0.667, 4.243, 6.482], [4.625, 6.351, 7.37], [8.202, 0.136, 5.998], [4.425, 3.103, 7.267], [7.179, 9.641, 5.186], [0.771, 4.534, 8.08], [8.822, 2.155, 8.226], [4.677, 1.736, 8.105], [5.269, 4.583, 9.234], [8.435, 2.931, 6.859], [2.263, 8.584, 9.487], [7.058, 4.038, 12.57], [4.206, 5.543, 9.966], [3.287, 0.87, 10.484], [1.352, 7.004, 6.112], [7.817, 1.752, 5.875], [5.42, 7.312, 5.024], [9.778, 3.491, 6.159], [10.36, 9.604, 9.973], [3.579, 0.453, 5.668], [9.212, 2.854, 11.655], [2.006, 3.444, 6.049], [3.549, 8.464, 10.463], [9.753, 10.49, 5.517], [1.272, 7.04, 7.745], [3.28, 7.7, 11.807], [5.799, 8.831, 5.59], [4.154, 9.96, 10.532], [2.869, 7.014, 5.563], [5.522, 1.874, 12.196], [7.788, 0.97, 8.64], [6.238, 1.427, 8.429], [0.658, 9.84, 6.014], [7.772, 4.234, 9.985], [2.009, 0.063, 5.459], [0.172, 6.442, 10.041], [0.725, 9.852, 7.622], [7.953, 0.209, 10.052], [7.862, 8.388, 19.77], [3.978, 0.544, 7.246], [3.627, 3.347, 5.871], [9.787, 6.953, 11.363], [1.905, 0.627, 9.678], [5.976, 8.555, 7.183], [4.214, 4.76, 5.272], [7.401, 4.099, 7.382], [3.066, 4.496, 17.13], [0.223, 7.539, 12.53], [4.038, 1.949, 9.562], [8.301, 4.194, 11.534], [1.182, 5.903, 8.906], [9.273, 1.647, 12.793], [5.459, 2.697, 14.443], [1.194, 9.78, 9.158], [8.686, 8.169, 11.055], [4.566, 9.791, 5.108], [4.319, 6.324, 5.768], [9.326, 0.135, 12.166], [2.694, 5.575, 9.459], [6.936, 3.42, 23.353], [9.524, 1.667, 24.452], [4.273, 8.669, 24.444], [7.538, 4.519, 19.126], [9.526, 8.666, 24.449], [8.377, -0.08, 24.877], [5.527, 5.168, 22.869], [2.805, 5.169, 23.064], [1.69, 3.42, 23.356], [4.841, 5.498, 20.907], [9.24, 3.801, 18.177], [0.948, 1.575, 20.491], [9.523, 5.165, 24.451], [5.567, 3.422, 24.828], [5.546, 8.194, 18.617], [6.48, 6.776, 21.21], [0.317, 6.922, 24.818], [4.079, -0.672, 20.318], [1.594, -0.122, 21.218], [1.69, 6.92, 23.348], [7.128, 8.473, 16.167], [8.375, 3.42, 24.88], [4.752, 2.506, 17.468], [0.316, 3.415, 24.826], [4.039, 5.118, 14.105], [1.246, 3.648, 18.92], [0.58, 9.476, 17.663], [3.621, 0.084, 18.4], [7.188, 6.011, 15.249], [6.939, 6.914, 23.35], [4.399, -0.104, 13.921], [2.803, 1.672, 23.068], [1.478, 6.933, 21.257], [5.58, 0.71, 18.898], [0.058, 8.633, 19.598], [0.278, 1.662, 22.87], [6.022, 1.829, 20.747], [8.057, 5.166, 23.058], [2.952, 5.147, 20.054], [5.524, 1.678, 22.868], [6.94, -0.08, 23.35], [2.802, 8.67, 23.056], [1.007, 1.191, 15.349], [5.566, -0.079, 24.817], [9.173, 1.875, 17.529], [2.425, 8.596, 20.614], [8.377, 6.912, 24.877], [1.092, 8.212, 16.112], [8.052, 1.671, 23.063], [3.126, 6.923, 24.875], [6.807, 4.05, 17.077], [4.273, 1.671, 24.454], [9.046, 5.866, 20.202], [1.687, -0.081, 23.35], [5.563, 5.068, 19.082], [3.126, -0.082, 24.876], [8.059, 6.314, 17.859], [0.275, 8.671, 22.864], [5.567, 6.92, 24.821], [5.807, 8.662, 20.7], [3.325, 3.498, 18.939], [3.126, 3.423, 24.885], [4.275, 5.17, 24.454], [0.933, 5.202, 20.494], [5.526, 8.665, 22.861], [4.493, 3.082, 20.557], [4.675, 6.935, 16.231], [1.332, 3.359, 21.302], [0.282, 5.165, 22.871], [9.427, 8.179, 17.425], [0.317, -0.086, 24.824], [8.049, 8.667, 23.068], [8.457, 6.892, 16.037], [5.488, 8.356, 16.868], [4.395, 5.436, 11.516], [2.621, 1.566, 19.306], [4.603, 9.887, 16.638], [5.1, 4.564, 16.22], [0.202, 2.71, 16.354], [1.07, 9.865, 14.034], [0.736, 4.715, 17.151], [9.856, 5.808, 15.711], [2.81, 2.061, 14.654], [6.686, -0.054, 21.257], [0.651, 8.197, 14.351], [2.044, 0.315, 16.942], [9.001, 5.614, 11.821], [4.078, 7.371, 20.852], [2.399, 8.96, 18.621], [10.181, 0.996, 19.051], [7.193, 2.442, 19.006], [2.186, 7.107, 14.118], [3.1, 5.997, 12.912], [4.094, 1.506, 13.517], [7.849, 1.761, 13.586], [0.018, 1.845, 13.733], [9.329, 8.092, 14.73], [9.216, 7.439, 19.205], [10.013, 0.248, 16.427], [1.842, 4.968, 12.419], [0.475, 6.188, 18.68], [7.043, 3.56, 21.154]]}, "run_times": ["melt and quench of 2 cells with the learned potential PET-MAD, 64 runs (174 atoms): 2,205 to 5,605 s each on 4 vCPUs (AMD EPYC, Intel Xeon).", "r²SCAN relaxation, 128 runs (174 atoms): 479 to 16,549 s each on 16 vCPUs (AMD EPYC, Intel Xeon).", "HSE06 single point, 4 runs (174 atoms): 662 to 1,140 s each on 16 vCPUs (AMD EPYC, Intel Xeon)."]}